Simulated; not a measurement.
{"defect": "interstitial O", "place": "3.7 Å into the amorphous Al₂O₃ from interface 1, the upper (110) face of In₀.₅Ga₀.₅As under Al₂O₃", "stack": "Al₂O₃ on In₀.₅Ga₀.₅As(110)", "series": ["interstitial O in a stack of Al₂O₃ on In₀.₅Ga₀.₅As(110), by its depth at interface 1, the upper (110) face of In₀.₅Ga₀.₅As under Al₂O₃"], "model": "The clean cell has 262 atoms and is 11.8 × 12.5 Å in the plane. It repeats 18 Å of In₀.₅Ga₀.₅As and 12 Å of amorphous Al₂O₃, with no vacuum. The cell is a periodic stack of 18 Å of In₀.₅Ga₀.₅As(110), at its own r²SCAN lattice in the plane, and 12 Å of amorphous Al₂O₃, of about 3.2 g/cm³. The alloy is ordered, with In and Ga in alternate (110) planes, and Ga in the outer ones. The channel's two faces have 8 Ga–O, 4 As–Al, 2 Ga–H and 2 As–H bonds. The film has just enough oxygen to close every shell. The learned potentials NEP89 and PET-MAD melted the film and cooled it over about 110 ps, with restraints that kept the faces' chosen bonds, the layers and a small dipole, and kept it from crystallising. It was chosen from several such quenches for a clean gap and a weak field in the channel, in r²SCAN. r²SCAN made and undid 12 defects in it, to let it settle, and relaxed its atoms and its period. A real interface has many local structures, and this is only one model. Its faces' As was allowed to bond to the film's metal but not to O, which sets a large dipole. Six As and two Ga atoms there are threefold. In HSE06 the film's bands, and probably its defects' levels with them, lie 1.5 eV lower against the channel than on a cation-terminated (001) face, and the barrier for electrons is 1.2 eV in place of 2.8. Measured barriers are nearer the latter.", "method": "Plane-wave PAW DFT in our DFT code, with waves that fade out about a cutoff of 510 eV and end at 561, the one k-point (¼, ¼, ¼) and 0.01 eV of Gaussian smearing. The meta-GGA r²SCAN and the screened hybrid HSE06 each relaxed all the atoms, at a fixed lattice. The learned potential PET-MAD, which knows no charge, relaxed 110 starts near this site and proposed 22 forms. Rough neutral single points, and then the relaxed states' orbitals, suggested which charges could be stable with the Fermi level between about -1.6 and 1.5 eV on HSE06's scale below. No charge past ±4 was tried, nor past ±2 in a cell that differs from the clean one only by an O atom or an added H. r²SCAN relaxed the likeliest forms, and some that were built by rule, with the charge 0, −1 or −2. In each charge that it held, it also relaxed any new form among the lowest two that another learned potential found from those forms and 32 or more distortions. That search had two rounds, whose starts and forms are counted together, repeats included. The second had more and other distortions, and handed up to twice as many forms to r²SCAN. HSE06 relaxed the lowest of them and further starts, with the charge −1 or −2. Each charge's lowest state was then solved again, in every functional, with a free spin and a search for lower electronic states. A charge counts only if it stays at the defect. Its periodic images are removed by this study's own solution of Komsa and Pasquarello's model, with a Gaussian charge and a fitted dipole between layers of calculated permittivity, lined up at the far atoms. As a check, HSE06 relaxed each state again in a cell of twice the area, without that search. A layer's band edges are calculated apart, in the same functional on a k-mesh, and lined up by the potential at its inner atoms. They are the bulk material's, and lack a thin layer's confinement, though a monolayer's are those of the lone sheet. A crystal's have r²SCAN's shift from spin–orbit coupling, which nothing else has, and a glass's lie in the tails of its bands. No energy has vibrations or temperature.", "known_errors": "Against 10 measured levels of dangling bonds at Si and SiC under SiO₂, HSE06 was 0.58 eV off on average (28% of the gap). That failed our check, as it did no better between like cases than predicting no change. On Si its +1/0 levels were on average 0.31 eV too low (28%), and its 0/−1 levels 0.13 eV too high (12%). On SiC those of a C adatom over a second-layer C, which may not be the measured centre, were 2.01 eV too high (62%). Against 46 measured levels of main-group defects in bulk crystals, placed in the middle of such stacks' channels, HSE06 gave a value for 43, and was 0.13 eV off on average (7% of the gap). That missed our marks, but beat predicting no change between like cases. Against 24 measured levels of transition metals placed likewise, HSE06 was 0.18 eV off on average (13% of the gap). That passed our check. Against 9 measured levels in insulators, which are less surely assigned, HSE06 gave a value for 7, and was 0.54 eV off on average (8% of the insulator's calculated gap), mostly too low. That missed our marks, but beat predicting no change between like cases. Against 36 measured valence offsets at insulators, HSE06 was 0.73 eV off on average (36% of their size), mostly too low. That missed our marks, but beat predicting no change between like cases. HSE06's isotropic hyperfine couplings were a median of 22% from 9 measured ones. That missed our marks, but beat predicting no change between like cases. This stack's HSE06 barrier for holes from In₀.₅Ga₀.₅As into amorphous Al₂O₃, as a mean over its interfaces, is 1.04 eV (39%) over one laboratory's measurement. This stack's HSE06 barrier for electrons from the valence edge of In₀.₅Ga₀.₅As into amorphous Al₂O₃, as a mean over its interfaces, is 1.63 eV (48%) under the median of 2 laboratories' measurements. A 4×4 k-mesh moved r²SCAN's formation energies of seven defects by up to 0.03 eV (about 1%) in a stack on Si that is 12 Å wide, and a Si vacancy's by 0.18 eV (about 5%) in one of 11 Å. The search for forms had one round unless the method says two, and it can miss a lower one, above all in a glass. After one round, a harder search put some charge over 0.1 eV lower in r²SCAN in 18 of 70 random defects, by 0.55 eV on average (19% of those formation energies) and up to 1.3. After two, a third round did so in 8 of 50 others, by 0.47 eV on average (23% of those formation energies) and up to 1.0. A state with fewer than two unpaired electrons had our DFT code's light search for lower electronic states, and its standard one lowered none of 180 such states. In 139 defects, VASP's r²SCAN levels on the same structures differed by 0.02 eV on average (0.8% of the first layer's HSE06 gap).", "notes": ["In HSE06's charge −2 the added atom has pushed one of the stack's own over 2 Å away. The place given is the added atom's, and the trap may lie several Å from it.", "A cell of twice the area moves HSE06's energy of charge −2 by -0.15 eV, so the values aren't converged to better than that.", "None of the other charges that were tried gave HSE06 a deep level in that range. This cell can't show a shallow level.", "The defect may have further levels in its own layer's wider gap, since a charge whose orbital lies in the bands of In₀.₅Ga₀.₅As can't be kept on it here."], "conventions": "Edges, levels and orbitals count from each functional's own valence edge of In₀.₅Ga₀.₅As, where that layer comes nearest to the defect. A formation energy has the Fermi level there, and exchanges atoms with O₂ molecules. Atoms keep their numbers in the clean stack. The near atoms' places count from the defect's centre, with z across the layers. Each is at its periodic image nearest that, so a bond may cross the cell's edge. An IAO charge is an atom's charge in our DFT code's intrinsic atomic orbitals.", "band_edges_eV": {"HSE06": {"In₀.₅Ga₀.₅As": {"valence": 0.0, "conduction": 0.52}, "amorphous Al₂O₃": {"valence": -3.91, "conduction": 1.52}}, "HISS": {"In₀.₅Ga₀.₅As": {"valence": 0.0, "conduction": 0.84}, "amorphous Al₂O₃": {"valence": -4.5, "conduction": 2.01}}, "TASK": {"In₀.₅Ga₀.₅As": {"valence": 0.0, "conduction": 0.83}, "amorphous Al₂O₃": {"valence": -3.57, "conduction": 2.55}}, "r²SCAN": {"In₀.₅Ga₀.₅As": {"valence": 0.0, "conduction": 0.19}, "amorphous Al₂O₃": {"valence": -3.29, "conduction": 1.08}}, "G₀W₀ from HSE06, in the bulk crystal, on HSE06's scale, with no like correction to the defect's levels": {"known_error": "G₀W₀'s edges aren't shown to be better than the hybrids'. It has no vertex terms or vibrations, its gap of Si is 1.41 eV, or 26% over the 1.12 measured at room temperature, and a start from r²SCAN made seven crystals' gaps 6 to 15% narrower.", "In₀.₅Ga₀.₅As": {"valence": -0.53, "conduction": 0.14}}}, "lowest held charges as the Fermi level rises through the gap of In₀.₅Ga₀.₅As": {"HSE06": ["−2"], "HISS": ["−2"], "TASK": ["−2"], "r²SCAN": ["−2"]}, "charge_states": [{"charge": "−2", "formation_energy_eV": {"HSE06": -3.02, "HISS": -2.97, "r²SCAN": -3.71}, "in_HSE06": {"net_spin_moment_mu_B": 0, "atoms": [{"atom": "O263", "bonds_angstrom": {"Al132": 1.748, "Al173": 1.766, "Al147": 1.934}, "bond_angles_degrees": [103.9, 122.0, 134.0], "iao_charge": -0.89}, {"atom": "Al132", "bonds_angstrom": {"O166": 1.71, "O263": 1.748, "O159": 1.768, "O157": 1.788}, "bond_angles_degrees": [96.7, 101.7, 111.1, 114.8, 115.0, 115.9], "iao_charge": 1.35, "iao_charge_in_the_clean_stack": 1.34}, {"atom": "O138", "bonds_angstrom": {"Al243": 1.816, "Al250": 1.817, "Al160": 1.99}, "bond_angles_degrees": [90.1, 103.2, 144.7], "iao_charge": -0.91, "iao_charge_in_the_clean_stack": -0.9}, {"atom": "Al147", "bonds_angstrom": {"O193": 1.773, "O113": 1.857, "O180": 1.89, "O176": 1.901, "O263": 1.934}, "iao_charge": 1.31, "iao_charge_in_the_clean_stack": 1.31}, {"atom": "Al173", "bonds_angstrom": {"O199": 1.714, "O254": 1.75, "O263": 1.766, "O214": 1.79}, "bond_angles_degrees": [101.3, 105.4, 106.7, 107.4, 109.4, 125.4], "iao_charge": 1.37, "iao_charge_in_the_clean_stack": 1.36}, {"atom": "O150", "bonds_angstrom": {"Al143": 1.753, "Al127": 1.837, "Al123": 2.16}, "bond_angles_degrees": [88.3, 120.8, 141.7], "iao_charge": -0.91, "iao_charge_in_the_clean_stack": -0.89}, {"atom": "Al167", "bonds_angstrom": {"O151": 1.737, "O130": 1.758, "O159": 1.784, "O214": 1.796}, "bond_angles_degrees": [89.7, 94.6, 107.4, 109.0, 117.3, 140.6], "iao_charge": 1.38, "iao_charge_in_the_clean_stack": 1.34}], "new_bonds_angstrom": {"Al123–O150": 2.16, "Al132–O263": 1.75, "O138–Al160": 1.99, "O138–Al243": 1.82, "O138–Al250": 1.82, "Al147–O263": 1.93, "Al163–O211": 2.14, "Al173–O263": 1.77}, "broken_bonds_angstrom": {"Al132–O138": 5.45, "O138–Al147": 3.72, "O138–Al173": 3.36, "O150–Al167": 2.68}, "largest_move_of_a_host_atom_angstrom": {"within 5 Å": 3.94, "beyond": 0.96}, "included_correction_for_periodic_images_eV": 0.3, "near_atoms_angstrom": {"O263": [0.0, 0.0, 0.0], "Al132": [0.87, -0.76, 1.31], "Al173": [-1.65, 0.16, 0.62], "Al147": [0.52, 0.71, -1.72], "O176": [0.38, 2.44, -0.95], "O159": [0.63, 0.4, 2.62], "O193": [-0.17, -0.63, -2.65], "O180": [2.32, 0.22, -1.42], "O199": [-2.63, -0.69, -0.5], "O214": [-1.7, -0.73, 2.17], "O254": [-1.91, 1.8, 1.16], "O166": [0.38, -2.36, 1.66], "O157": [2.65, -0.63, 1.25], "O187": [-0.63, -2.85, -0.86], "Al160": [-0.8, 3.04, 0.33], "Al142": [3.09, 0.67, 0.08], "O190": [2.36, 2.07, 0.8], "Al167": [-0.93, 0.22, 3.48], "O113": [0.17, 1.69, -3.26], "O138": [-2.28, 3.04, -1.0], "Al123": [-2.83, -2.12, 2.52], "O130": [-1.87, 1.67, 3.76], "Al250": [-4.09, 2.98, -1.2], "O151": [-0.57, 0.12, 5.18], "Al243": [-1.86, 4.74, -1.48], "O150": [-3.2, -0.95, 4.3], "Al127": [-4.88, -0.6, 3.64], "Al143": [-2.88, -0.93, 6.02]}}, "change of HSE06's formation energy in a cell of twice the area, eV": -0.15, "higher_forms_without_the_electronic_search": {"HSE06": [{"eV_higher": 0.17, "net_spin_moment_mu_B": 0, "new_bonds_angstrom": {"Al132–O214": 1.94, "Al132–O263": 1.79, "O138–Al250": 1.76, "Al147–O263": 1.87, "Al173–O263": 1.8, "Al225–O246": 2.11}, "broken_bonds_angstrom": {"Al132–O138": 4.69, "O138–Al147": 3.27, "Al173–O214": 2.86}}], "r²SCAN": [{"eV_higher": 0.14, "net_spin_moment_mu_B": 0, "new_bonds_angstrom": {"Al132–O214": 1.95, "Al132–O263": 1.8, "O138–Al250": 1.76, "Al147–O263": 1.87, "Al173–O263": 1.81, "Al225–O246": 2.13}, "broken_bonds_angstrom": {"Al132–O138": 4.69, "O138–Al147": 3.25, "Al173–O214": 2.85}}, {"eV_higher": 0.36, "net_spin_moment_mu_B": 0, "new_bonds_angstrom": {"Al132–O263": 1.71, "O138–Al160": 1.87, "O138–Al243": 1.81, "O138–Al250": 1.79, "Al147–O263": 1.9, "Al163–O211": 2.03, "O169–Al218": 1.88, "Al173–O176": 1.85, "Al173–O263": 1.95}, "broken_bonds_angstrom": {"Ga104–O113": 3.73, "Al132–O138": 5.69, "O138–Al147": 3.81, "O138–Al173": 3.33, "O169–Al247": 3.1, "O176–Al234": 3.63}}, {"eV_higher": 0.77, "net_spin_moment_mu_B": 0, "new_bonds_angstrom": {"Al132–O263": 1.72, "O138–Al160": 1.88, "Al147–O263": 1.91, "Al173–O263": 1.82, "O176–Al222": 1.87}, "broken_bonds_angstrom": {"Al132–O138": 4.01}}, {"eV_higher": 3.04, "net_spin_moment_mu_B": 0, "new_bonds_angstrom": {"Al123–O263": 1.89, "Al132–O263": 1.97, "Al168–O263": 1.85, "Al173–O263": 1.9, "Al201–O214": 2.27}, "broken_bonds_angstrom": {"Al127–O196": 2.71, "O150–Al167": 2.6, "Al168–O217": 3.29}}]}}], "to_add_to_HSE06's_formation_energies_eV": {"with O from amorphous Al₂O₃ that is in equilibrium with the element Al": 5.0}, "charges_tried_and_not_held": {"HSE06": {"−1": "the charge or a change of bonds went elsewhere in the stack"}, "r²SCAN": {"0": "a hole lay in the stack's own filled states, wholly or in part", "−1": "the charge or a change of bonds went elsewhere in the stack"}}, "agreement_of_the_functionals": {"formation_energies_of_one_sign": "1 of 1"}, "run_times": ["r²SCAN relaxation in our DFT code (262 atoms): 150 s on 16 vCPUs (AMD EPYC).", "search of the defect's forms with the learned potential PET-MAD, 2 runs (263 atoms): 506 to 986 s each on 16 vCPUs (AMD EPYC).", "r²SCAN single point with a search for lower states in our DFT code (262 atoms): 126 s on 32 vCPUs (AMD EPYC).", "r²SCAN rough single points on the proposed forms in our DFT code, 5 runs (263 atoms): 210 to 311 s each on 16 vCPUs (AMD EPYC 9755, Intel Xeon 6975P-C).", "r²SCAN relaxation in our DFT code, 13 runs (262 to 263 atoms): 16 to 31 s each on one H100.", "relaxations with a learned potential, and not DFT, 2 runs (263 atoms): 10 to 16 s each on one shared H100.", "r²SCAN single point with a search for lower states in our DFT code (263 atoms): 17 s on one H100.", "HSE06 relaxation in our DFT code, 2 runs (262 to 524 atoms): 30 to 64 s each on one H200.", "HSE06 single point with a search for lower states in our DFT code (262 atoms): 59 s on one H200.", "HSE06 relaxation in our DFT code, 4 runs (263 to 525 atoms): 23 to 81 s each on one H100.", "HSE06 single point with a search for lower states in our DFT code (263 atoms): 55 s on one H100.", "HISS single point with a search for lower states in our DFT code, 2 runs (262 to 263 atoms): 71 to 85 s each on one H100.", "TASK single point with a search for lower states in our DFT code (263 atoms): 19 s on one H100.", "TASK single point with a search for lower states in our DFT code (262 atoms): 118 s on 32 vCPUs (AMD EPYC)."]}